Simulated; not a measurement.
{"material": "amorphous Si₂N₂O", "defect": "Ga in place of Si", "method": "These results are calculated by density functional theory, in the hybrid HSE06 unless a key names another functional. The film is modelled by 6 periodic cells, with no surface, which were chosen from 32 for a low energy, a wide gap and few dangling bonds. First the learned potential PET-MAD-S 1.6 quenched 1 from the melt at about 60 K/ps, with springs to keep hot anions from pairing; learned NEP potentials quenched 5 from the melt at about 4 K/ps and a chosen density, with springs against gas molecules, and the learned PET-MAD-S 1.6 annealed those. r²SCAN then aged each by keeping whichever of over 100 local disturbances lowered it, and r²SCAN+rVV10 relaxed it to zero stress. Plain r²SCAN then relaxed its atoms once more. Each site is a random Si atom of a cell. The film only relaxes about the defect, and isn't melted or annealed with it, so an impurity that was there during growth may be bonded otherwise. Our plane-wave PAW DFT code relaxed each charge at fixed volume and spin, first in r²SCAN (500 eV) from distorted starts and from the neighbouring charges' structures, and then in HSE06 (450 eV) from the best of those, at the k-point (¼, ¼, ¼), with Γ too for the band edges. Spin–orbit coupling and zero-point motion are left out. Charged cells have Kumagai and Oba's correction, and vertical levels that of Gake et al., both in our own code, with the film's dielectric constants from perturbation theory in r²SCAN, at Γ in one to three of its cells.", "known_error": "In our tests, mostly on vacancies, H and main-group guests in oxides and nitrides, a site's thermodynamic level in HSE06 moved by 0.05 eV in VASP at the same structures (root mean square), by 0.2 in a cell four times as large, and by 0.2 with 60% more starts, which moved a mean of six sites by 0.1. Most hardly moved, and a few by 1 eV or more. Those starts moved HSE06's vertical levels by 0.4 eV, and formation energies in both HSE06 and r²SCAN by 0.2, apart from two sites in Si₃N₄. Where we compared them, HSE06's gaps of such cells lay from about 1.5 eV under measured ones (SiO₂ and AlN) to about 1 over (Nb₂O₅), so whether a level near an edge is in a real film's gap isn't settled.", "check_against_measurements": "We found no measured level of an identified defect in an amorphous nitride. In HSE06, eleven vertical levels in amorphous oxides were 0.9 eV from measured absorption, photoemission and detrapping energies (root mean square), which misses our bar of 0.6, though an absorption also has the attraction that these leave out. The error in a change was 1.2 eV, against 2.1 for predicting none. HSE06's thermodynamic levels in two silicate glasses failed against redox potentials in melts: under 80% of pairs were in order, and changes were worse than predicting none. A melt compensates each charge and these cells don't, and the errors follow the defect's charge, by about 1 eV for each unit.", "definitions": "A level is the Fermi level at which two relaxed charges are equal in energy, whatever barrier lies between them. A vertical level keeps the atoms of its first charge, and has no attraction between electron and hole. Each method's edges are its own highest filled and lowest empty levels of the same cell with nothing added. They can be tail states, and they and the film's own traps can lie on the miscoordinated atoms that a fast quench leaves. U is the level at which a charge gains an electron less that at which it loses one. It is given only at sites where every carrier is on or beside the defect, and the spin on the Ga changes in both steps with no bond between anions made or broken, so its mean needn't be the difference of the mean levels. A carrier counts as spread if under about half of it lies in a sphere of 15 atoms' volume. So small a cell can't hold a shallow, hydrogen-like state. A state with no unpaired electron is spin-restricted. Each method has its own state of each charge, which is the lowest that it found, except that one with a spread carrier has to be 0.7 eV lower to count, and one with a carrier trapped elsewhere 0.5 eV. Charges that weren't tried can be lower, as the film itself can trap further carriers. A bond is any contact within 0.45 Å of the covalent radii's sum that no third atom bridges at over 80°. Formation energies have the Fermi level at the method's own valence edge, and exchange atoms with α-Ga and Si. They leave out what the glass itself gained, where undoing the defect shows a gain. If the Ga held all the change, its formal valence would be the charge plus 4. An atom's spin or share is that in its Voronoi cell.", "charges_tried": ["0", "−1", "−2"], "charges_left_out_as_too_large_for_the_cell": ["−3"], "site": "6 of 6", "place_angstrom": [5.43, 1.14, 7.81], "bonds_of_the_Si_that_was_there_in_r2scan": "O at 1.61, O at 1.64, N at 1.70, N at 1.73 Å", "the_host_cells_atoms_by_number_of_bonds_in_r2scan": {"N": {"3": 44}, "O": {"2": 20, "3": 2}, "Si": {"4": 42, "5": 2}}, "structure_before_relaxing_made_from_the_r2scan_host": {"lattice_angstrom": [[10.602, 0.083, -0.054], [0.084, 11.062, -0.032], [-0.054, -0.032, 10.816]], "positions_angstrom": {"N1": [1.18, 4.73, 6.43], "N2": [1.58, 5.72, 3.87], "N3": [7.95, 3.45, 2.6], "N4": [6.39, 2.63, 0.89], "N5": [0.71, 10.54, 4.69], "N6": [7.68, 6.04, 6.36], "N7": [5.09, 1.87, 3.32], "N8": [0.5, 0.35, 10.41], "N9": [1.75, 10.67, 7.6], "N10": [3.73, 3.99, 5.15], "N11": [10.57, 3.55, 3.62], "N12": [10.17, 7.51, 6.52], "N13": [0.47, 1.92, 6.33], "N14": [1.13, 6.64, 10.46], "N15": [5.77, 1.3, 9.47], "N16": [9.42, 2.08, 1.14], "N17": [5.32, 9.5, 9.59], "N18": [10.58, 5.58, 1.64], "N19": [3.13, 9.51, 5.32], "N20": [6.38, 7.42, 2.72], "N21": [7.07, 0.59, 7.64], "N22": [2.62, 10.17, 10.61], "N23": [6.09, 7.38, 8.45], "N24": [8.04, 8.15, 4.47], "N25": [5.72, 9.97, 3.44], "N26": [0.22, 8.9, 9.09], "N27": [7.38, 8.5, 0.16], "N28": [8.34, 10.9, 10.56], "N29": [8.08, 9.09, 7.98], "N30": [3.73, 8.57, 7.42], "N31": [8.54, 4.3, 10.58], "N32": [3.04, 10.73, 2.77], "N33": [9.77, 10.49, 6.89], "N34": [2.86, 6.34, 1.61], "N35": [1.71, 4.02, 0.22], "N36": [4.87, 0.29, 1.04], "N37": [4.46, 8.61, 1.33], "N38": [9.27, 6.07, 4.09], "N39": [8.59, 10.11, 2.65], "N40": [3.58, 7.42, 9.87], "N41": [3.68, 2.65, 10.72], "N42": [8.71, 1.93, 9.42], "N43": [9.44, 1.37, 3.97], "N44": [8.12, 6.32, 1.61], "O45": [0.46, 10.69, 2.09], "O46": [4.87, 2.58, 7.28], "O47": [5.35, 7.4, 5.78], "O48": [2.03, 2.79, 8.4], "O49": [5.41, 4.29, 3.02], "O50": [7.57, 10.56, 5.29], "O51": [3.0, 5.02, 9.05], "O52": [4.33, 0.14, 7.2], "O53": [5.16, 5.25, 7.16], "O54": [7.67, 3.92, 7.96], "O55": [6.46, 3.69, 5.6], "O56": [5.51, 6.3, 0.45], "O57": [1.63, 7.01, 8.02], "O58": [2.65, 6.65, 5.86], "O59": [9.03, 3.58, 5.77], "O60": [1.61, 8.43, 3.27], "O61": [1.81, 1.58, 1.53], "O62": [2.93, 3.52, 2.62], "O63": [3.9, 7.56, 3.81], "O64": [10.26, 3.92, 8.35], "O65": [10.0, 8.79, 0.72], "O66": [9.3, 6.73, 10.06], "Si67": [0.99, 6.46, 6.71], "Si68": [0.83, 3.27, 7.41], "Si69": [1.46, 5.56, 0.87], "Si70": [4.6, 0.22, 2.77], "Si71": [0.49, 0.11, 6.39], "Si72": [4.19, 3.35, 3.59], "Si73": [10.58, 5.25, 3.33], "Si74": [7.97, 6.9, 3.22], "Si75": [5.02, 3.87, 6.34], "Si76": [5.09, 8.48, 2.91], "Si77": [1.33, 10.3, 9.33], "Si78": [4.08, 7.1, 0.64], "Si79": [2.56, 2.9, 1.18], "Si80": [10.09, 2.6, 5.0], "Si81": [8.82, 3.58, 9.04], "Si82": [7.42, 0.81, 9.34], "Si83": [8.55, 9.61, 0.88], "Si84": [2.66, 3.58, 9.68], "Si85": [7.76, 4.31, 6.38], "Si86": [2.15, 9.88, 3.95], "Si87": [10.47, 7.86, 10.28], "Si88": [4.6, 8.18, 8.77], "Si89": [8.03, 3.11, 0.84], "Si90": [3.24, 10.12, 6.94], "Si91": [9.8, 8.94, 7.67], "Si92": [4.38, 9.95, 0.17], "Si93": [2.38, 5.04, 5.22], "Si94": [8.05, 10.49, 6.83], "Si95": [1.72, 11.09, 1.07], "Si96": [9.41, 2.57, 2.75], "Si97": [3.81, 7.97, 5.78], "Si98": [6.9, 8.67, 9.28], "Si99": [6.31, 2.99, 2.57], "Si100": [2.34, 6.48, 9.31], "Si101": [8.84, 7.02, 5.48], "Si102": [10.1, 10.91, 3.35], "Si103": [6.14, 6.57, 6.96], "Si104": [2.43, 7.05, 3.11], "Si105": [5.16, 1.74, 0.12], "Si106": [7.42, 9.69, 3.92], "Si107": [9.22, 5.72, 0.52], "Si108": [6.75, 7.16, 1.07], "Si109": [9.57, 1.02, 10.62], "Ga110": [5.43, 1.14, 7.81]}}, "gap_in_hse06_ev": 4.62, "gap_in_r2scan_ev": 3.67, "levels": [{"charges": "0/−1", "above_valence_edge_in_hse06_ev": 1.43, "below_conduction_edge_in_hse06_ev": 3.19, "above_valence_edge_in_r2scan_ev": 0.85, "notes_on_hse06": ["Here a carrier lies mainly on the film's atoms beyond the defect's first neighbours at charge 0, in a trap that the film has anyway or that the defect made."]}, {"charges": "−1/−2", "above_valence_edge_in_hse06_ev": 3.67, "below_conduction_edge_in_hse06_ev": 0.95, "above_valence_edge_in_r2scan_ev": 2.92, "notes_on_hse06": ["Here a carrier lies mainly on the film's atoms beyond the defect's first neighbours at charge −2, in a trap that the film has anyway or that the defect made."]}], "states_in_hse06": [{"charge": "0", "unpaired_electrons": 1, "carriers": "some trapped elsewhere in the film", "lowest_of_the_charges_tried_at_fermi_levels": "below 1.43 eV", "formation_energy_in_r2scan_ev": 3.45, "bonds_of_the_added_Ga": "O at 1.78, O at 1.82, N at 1.87, N at 1.93 Å", "atoms_with_most_spin": [{"atom": "N32", "spin": 0.79, "from_the_added_atom_angstrom": 5.1, "bonds": "Si at 1.71, Si at 1.72 Å"}, {"atom": "N19", "spin": 0.1, "from_the_added_atom_angstrom": 4.5, "bonds": "Si at 1.69, Si at 1.71, Si at 1.73 Å"}], "unpaired_electrons_tried_in_either_method": [1], "starts": {"HSE06": 3, "r²SCAN": 15}, "largest_force_ev_per_angstrom": 0.007, "relaxed_positions_of_atoms_that_moved_over_0.15_angstrom": {"N7": [5.24, 1.92, 3.37], "N8": [0.42, 0.41, 10.22], "N15": [5.74, 1.16, 9.55], "N19": [2.99, 9.35, 5.34], "N32": [3.28, 10.85, 3.32], "N42": [8.53, 2.04, 9.58], "O46": [4.58, 2.82, 7.45], "O52": [4.26, 0.15, 6.78], "O61": [2.01, 1.41, 1.52], "Si70": [4.78, 0.28, 2.89], "Si95": [1.51, 11.17, 0.77]}}, {"charge": "−1", "unpaired_electrons": 0, "lowest_of_the_charges_tried_at_fermi_levels": "above 1.43 eV and below 3.67 eV", "formation_energy_in_r2scan_ev": 4.3, "correction_included_in_hse06_ev": 0.24, "bonds_of_the_added_Ga": "O at 1.78, O at 1.84, N at 1.86, N at 1.92 Å", "unpaired_electrons_tried_in_either_method": [0], "starts": {"HSE06": 1, "r²SCAN": 8}, "largest_force_ev_per_angstrom": 0.032, "relaxed_positions_of_atoms_that_moved_over_0.15_angstrom": {"N21": [7.22, 0.64, 7.64], "O46": [4.57, 2.83, 7.47], "O52": [4.25, 0.18, 6.83], "O53": [5.08, 5.38, 7.11], "O55": [6.37, 3.66, 5.72], "Si75": [4.91, 3.94, 6.42]}}, {"charge": "−2", "unpaired_electrons": 1, "carriers": "some trapped elsewhere in the film", "lowest_of_the_charges_tried_at_fermi_levels": "above 3.67 eV", "formation_energy_in_r2scan_ev": 7.22, "correction_included_in_hse06_ev": 0.9, "bonds_of_the_added_Ga": "O at 1.79, O at 1.83, N at 1.86, N at 1.92 Å", "atoms_with_most_spin": [{"atom": "Si67", "spin": 0.56, "from_the_added_atom_angstrom": 7.1, "bonds": "O at 1.59, N at 1.74, N at 1.84 Å"}, {"atom": "N12", "spin": 0.1, "from_the_added_atom_angstrom": 6.6, "bonds": "Si at 1.73, Si at 1.74, Si at 1.77 Å"}], "other_minima": [{"uncorrected_energy_over_this_in_hse06_ev": 2.3, "unpaired_electrons": 1, "carriers": "on or beside the defect"}], "unpaired_electrons_tried_in_either_method": [1], "starts": {"HSE06": 2, "r²SCAN": 12}, "largest_force_ev_per_angstrom": 0.034, "relaxed_positions_of_atoms_that_moved_over_0.15_angstrom": {"N12": [9.87, 7.47, 6.75], "N19": [3.06, 9.37, 5.29], "N21": [7.23, 0.76, 7.61], "N29": [8.01, 9.21, 8.05], "O46": [4.57, 2.85, 7.55], "O47": [5.47, 7.58, 5.77], "O52": [4.23, 0.18, 6.84], "O55": [6.35, 3.57, 5.77], "O57": [1.6, 6.95, 7.87], "O58": [3.1, 6.47, 5.82], "Si67": [0.73, 6.46, 6.62], "Si75": [4.89, 3.91, 6.44]}}]}